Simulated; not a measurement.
{"stack_from_the_bottom_up": "Mo(110) | HfSi2(001)", "subject": "The electrical resistance and the adhesion of a clean, sharp join of two conductors, as at the floor of a via in a chip's wiring.", "series": ["Sharp joins with Mo(110) (what changes is the other conductor, and with it the match of the lattices)", "Sharp joins with HfSi2(001) (what changes is the other conductor, and with it the match of the lattices)"], "method": {"structure": "Plane-wave PAW r²SCAN in our DFT code, at 0 K, with a smooth cutoff centred on 450 eV and no spin–orbit coupling. The slab has 123 atoms and 82 Å², with vacuum beyond it and a dipole correction. Its crystals share one plane lattice, at which each bulk was relaxed along the normal. Each lead's outer planes keep that bulk's spacing, and the upper ones move as one block. The rest was relaxed with 10 k-points in the plane and 0.2 eV of Gaussian smearing, without spin.", "search": "The learned potentials PET-MAD-XS and PET-MAD proposed forms, in 360 relaxations and short anneals. Those varied each crystal's translation and twin, and the number of each lead's atoms at its face (by whole formula units), which come from or go to its bulk. 2 of 2 independent searches ended within 0.01 J/m² of PET-MAD's lowest. r²SCAN relaxed 5 forms, and the lowest that kept both leads' crystals whole is given. The faces, their terminations and orientation, and the repeat were chosen, and not searched. The interfaces were kept sharp, so mixing and reaction weren't tried.", "resistance": "Landauer transmission at zero bias between two semi-infinite perfect crystals, from plane-wave PAW DFT in our DFT code, in r²SCAN, PBEsol, LAK (the meta-GGA of Lebeda, Aschebrock and Kümmel) and PBEsol+SOC (with spin–orbit coupling), all on one structure. The junction's potential comes from a slab of 228 atoms, with about 15 Å or more of each crystal, k-points that span 38 Å or more, a Gaussian smearing of 0.1 eV and no search for lower electronic states. Each crystal's potential comes from a bulk run of its own. The plane waves fade out smoothly around 450 eV in r²SCAN, 300 eV in PBEsol, 570 eV in LAK and 300 eV in PBEsol+SOC. The conductance per area, G, is averaged over the electrons' energies at 300 K, with the atoms at rest, and is summed over 74 inequivalent k-points in r²SCAN, on a fixed mesh of 12×12. With G₁ and G₂ the perfect crystals' ballistic conductances, the specific resistance is 1/G − (1/G₁ + 1/G₂)/2, a formula that takes the arriving electrons' directions to be randomised. 1 fΩ m² is 10⁻¹⁵ Ω m².", "adhesion": "The work of adhesion parts two materials. A bare lead is left with a perfect, pure face, for which any atoms come from or go to its bulk. Each half keeps the stack's plane lattice, and was shaken and relaxed by r²SCAN, with no search for reconstructions. The energies are single points with 22 k-points and 0.15 eV of smearing, extrapolated to none, each with a search for lower electronic states, which tries other magnetic orders in r²SCAN only. PBEsol and RPBE use r²SCAN's structures, scaled evenly to their own mean volume of the two leads."}, "checks_and_errors": {"resistance": "This method missed its lab check. On sharp joins of 27 pairs of elemental metals, the main method differed from the resistances measured in cold, mostly sputtered multilayers by a factor of 1.8 on average, with 16 too high, and several off by over threefold. A magnet counted by a quarter of the sum of its two spins' resistances. Without the 4 pairs that mix most in those samples the mean factor was 1.6. Where two pairs' measurements differ by over 75%, it ordered them rightly 83% of the time. Through a layer of h-BN it was many orders of magnitude under the one measurement, whose transferred sheet may not have been in clean contact. We found no usable measurement for a conducting liner, a residue or a compound's join. As a second code, SIESTA with TBtrans repeated 88 of our smaller junctions in PBEsol, on the same structures and by the same formula. Of those, 53 had a liner or residue, and 81 were drawn at random. It gave no result on 2 more. It hadn't finished 2 more. Our DFT code's whole resistance differed from SIESTA's by a median 1.9%, and by at most 17%.", "adhesion": "Works of adhesion missed our lab check, on 12 similar pairs, nearly all with Cu. Clean cells at 0 K differed from the measurements, most of which were made hot, by 99% of their size on average (10 too high).", "our_tests_of_these_stacks": "In 12 stacks, longer leads with refined k-points moved the resistance by under 4%, but by 9% through graphene. In eight, denser k-points moved the work by under 1%. Relaxing 4 Å more of each lead moved the work by up to 3%, and the resistance by up to 4% in six joins and by 5, 9 and 21% through three crystalline films. In 12 joins drawn at random, a search of twice the effort from another seed found a form over 0.01 J/m² lower once, by 0.02 J/m². Another orientation can change both values far more. ", "limits": "A real join is often rough, mixed or contaminated. A small repeat has no widely spaced misfit dislocations, and fixes the crystals' orientation and strain."}, "layers_in_r²SCAN": {"lower Mo": {"crystal": "bcc", "surface_cells": 12, "principal_strains_in_the_plane_percent": [0.2, -2.8], "strain_along_the_normal_percent": 1.0}, "upper HfSi2": {"crystal": "C49", "axes_of_its_indices_A": [3.7, 14.6, 3.6], "surface_cells": 3, "principal_strains_in_the_plane_percent": [2.9, -0.3], "strain_along_the_normal_percent": -0.6, "least_angle_between_its_closest_rows_and_those_of_the_crystal_below_deg": 17}, "atoms_added_to_the_lower_and_the_upper_lead's_perfect_face": [0, 0]}, "resistance": {"by_method": {"r²SCAN": {"specific_resistance_fOhm_m2": 3.12, "conductance_per_fOhm_m2": 0.2122, "perfect_crystal's_ballistic_conductance_per_fOhm_m2": {"lower Mo": 1.19, "upper HfSi2": 0.426}, "percent_of_channels_reflected": {"lower Mo": 82.1, "upper HfSi2": 50.2}, "percent_that_must_reflect_for_want_of_a_channel_at_the_same_wavevector_of_this_cell": {"lower Mo": 64.0, "upper HfSi2": 1.0}, "change_in_the_resistance_on_every_other_k_point_percent": -1.0}, "PBEsol": {"specific_resistance_fOhm_m2": 3.06, "conductance_per_fOhm_m2": 0.217, "perfect_crystal's_ballistic_conductance_per_fOhm_m2": {"lower Mo": 1.22, "upper HfSi2": 0.438}, "percent_of_channels_reflected": {"lower Mo": 82.3, "upper HfSi2": 50.4}, "percent_that_must_reflect_for_want_of_a_channel_at_the_same_wavevector_of_this_cell": {"lower Mo": 65.0, "upper HfSi2": 1.0}, "change_in_the_resistance_on_every_other_k_point_percent": -1.8}, "LAK": {"specific_resistance_fOhm_m2": 3.12, "conductance_per_fOhm_m2": 0.213, "perfect_crystal's_ballistic_conductance_per_fOhm_m2": {"lower Mo": 1.14, "upper HfSi2": 0.44}, "percent_of_channels_reflected": {"lower Mo": 81.4, "upper HfSi2": 51.6}, "percent_that_must_reflect_for_want_of_a_channel_at_the_same_wavevector_of_this_cell": {"lower Mo": 62.0, "upper HfSi2": 0.0}, "change_in_the_resistance_on_every_other_k_point_percent": -1.2}, "PBEsol+SOC": {"specific_resistance_fOhm_m2": 3.16, "conductance_per_fOhm_m2": 0.2108, "perfect_crystal's_ballistic_conductance_per_fOhm_m2": {"lower Mo": 1.21, "upper HfSi2": 0.428}, "percent_of_channels_reflected": {"lower Mo": 82.6, "upper HfSi2": 50.7}, "percent_that_must_reflect_for_want_of_a_channel_at_the_same_wavevector_of_this_cell": {"lower Mo": 65.0, "upper HfSi2": 0.0}, "change_in_the_resistance_on_every_other_k_point_percent": -4.0}}, "range_across_methods_as_percent_of_their_mean": 3.3, "what_it_adds_to_a_via_of_10_by_10_nm_in_r²SCAN_ohm": 31.2, "specific_resistance_if_the_join_scattered_every_electron_at_random_from_r²SCAN's_leads_fOhm_m2": 1.59}, "adhesion": {"lower Mo | upper HfSi2": {"work_of_adhesion_J_m2": {"r²SCAN": 3.63, "PBEsol": 3.89, "RPBE": 3.11}, "work_functions_of_the_parted_faces_in_r²SCAN_eV": {"lower half": 4.61, "upper half": 4.46}}}, "other_low_forms": [{"r²SCAN_energy_over_the_given_form_J_m2": 0.01, "r²SCAN_specific_resistance_fOhm_m2": 3.06, "doubts": ["Some of these results are doubtful; see the notes after them."], "notes_on_the_results": {"doubts": ["In r²SCAN: a crystal's potential in the slab strays from its bulk's by over 0.15 eV somewhere, so the slab may be too short."]}}], "with_copper_for_comparison": {"Cu(111) | Mo(110)": {"specific_resistance_fOhm_m2": {"r²SCAN": 1.46, "PBEsol": 1.39, "LAK": 1.53}, "work_of_adhesion_J_m2": {"r²SCAN": 3.58, "PBEsol": 3.82, "RPBE": 2.85}}, "Cu(111) | HfSi2(001)": {"specific_resistance_fOhm_m2": {"r²SCAN": 5.27, "PBEsol": 5.09, "LAK": 5.31, "PBEsol+SOC": 5.19}, "work_of_adhesion_J_m2": {"r²SCAN": 2.37, "PBEsol": 2.6, "RPBE": 1.78}}}, "bonds_and_charges_in_r²SCAN": {"lower Mo | upper HfSi2": {"spacing_of_the_two_first_layers_A": 2.18, "their_ranges_of_heights_A": [0.42, 0.39], "pairs_of_the_two_materials": {"Mo-Si": {"shortest_A": 2.47, "within_3.07_A": {"per_nm2": 21.9, "mean_A": 2.67}}, "Mo-Hf": {"shortest_A": 2.75, "within_3.48_A": {"per_nm2": 12.2, "mean_A": 2.98}}}, "atoms_at_the_interface": {"lower Mo": {"Mo": {"atoms": 12, "mean_bader_charge_e": 0.02}}, "upper HfSi2": {"Hf": {"atoms": 3, "mean_bader_charge_e": 1.43}, "Si": {"atoms": 6, "mean_bader_charge_e": -0.73}}}}, "the leads' deeper relaxed planes": {"lower Mo": {"Mo": {"atoms": 24, "mean_bader_charge_e": 0.02}}, "upper HfSi2": {"Hf": {"atoms": 9, "mean_bader_charge_e": 1.5}, "Si": {"atoms": 18, "mean_bader_charge_e": -0.77}}}, "net_bader_charge_e_per_nm2": {"lower Mo": 0.5, "upper HfSi2": -0.5}}, "notes": ["In r²SCAN, PBEsol, LAK and PBEsol+SOC: a crystal's potential in the slab strays from its bulk's by over 0.15 eV somewhere, so the slab may be too short."], "structure": {"about": "The relaxed slab. Its first 24 atoms and its next 27 are perfect crystal, which the lower and the upper lead continue.", "cell_A": [[9.2893, 0.0, 0.0], [2.8431, 8.8394, 0.0], [0.0, 0.0, 36.0]], "atoms_A": [["Mo", 6.193, 0.0, 8.751], ["Mo", 7.678, 2.21, 8.751], ["Mo", 9.163, 4.42, 8.751], ["Mo", 10.648, 6.63, 8.751], ["Mo", 0.0, 0.0, 8.751], ["Mo", 1.485, 2.21, 8.751], ["Mo", 2.97, 4.42, 8.751], ["Mo", 4.455, 6.63, 8.751], ["Mo", 3.096, 0.0, 8.751], ["Mo", 4.581, 2.21, 8.751], ["Mo", 6.066, 4.42, 8.751], ["Mo", 7.551, 6.63, 8.751], ["Mo", 7.741, 0.0, 6.5], ["Mo", 9.226, 2.21, 6.5], ["Mo", 1.422, 4.42, 6.5], ["Mo", 2.906, 6.63, 6.5], ["Mo", 1.548, 0.0, 6.5], ["Mo", 3.033, 2.21, 6.5], ["Mo", 4.518, 4.42, 6.5], ["Mo", 6.003, 6.63, 6.5], ["Mo", 4.645, 0.0, 6.5], ["Mo", 6.13, 2.21, 6.5], ["Mo", 7.614, 4.42, 6.5], ["Mo", 9.099, 6.63, 6.5], ["Hf", 4.429, 6.612, 24.981], ["Hf", 6.578, 3.665, 24.981], ["Hf", 8.727, 0.719, 24.981], ["Si", 7.231, 6.397, 24.981], ["Si", 9.38, 3.451, 24.981], ["Si", 2.24, 0.504, 24.981], ["Si", 5.722, 0.785, 24.981], ["Si", 10.713, 6.678, 24.981], ["Si", 3.573, 3.732, 24.981], ["Hf", 8.969, 7.663, 26.791], ["Hf", 1.828, 4.717, 26.791], ["Hf", 3.977, 1.77, 26.791], ["Si", 6.167, 7.878, 26.791], ["Si", 8.316, 4.931, 26.791], ["Si", 1.175, 1.985, 26.791], ["Si", 4.834, 4.65, 26.791], ["Si", 6.982, 1.704, 26.791], ["Si", 2.685, 7.597, 26.791], ["Hf", 4.429, 6.612, 28.6], ["Hf", 6.578, 3.665, 28.6], ["Hf", 8.727, 0.719, 28.6], ["Si", 7.231, 6.397, 28.6], ["Si", 9.38, 3.451, 28.6], ["Si", 2.24, 0.504, 28.6], ["Si", 5.722, 0.785, 28.6], ["Si", 10.713, 6.678, 28.6], ["Si", 3.573, 3.732, 28.6], ["Mo", 1.495, -0.002, 15.475], ["Mo", 3.058, 2.158, 15.57], ["Mo", 4.565, 4.432, 15.408], ["Mo", 6.008, 6.591, 15.442], ["Mo", 4.599, -0.007, 15.534], ["Mo", 6.137, 2.235, 15.386], ["Mo", 7.722, 4.412, 15.486], ["Mo", 9.068, 6.634, 15.553], ["Mo", 7.649, 0.004, 15.476], ["Mo", 9.253, 2.21, 15.463], ["Mo", 1.484, 4.409, 15.803], ["Mo", 2.887, 6.69, 15.407], ["Mo", 5.939, 8.822, 13.265], ["Mo", 4.57, 2.194, 13.252], ["Mo", 6.082, 4.419, 13.209], ["Mo", 7.548, 6.628, 13.256], ["Mo", 9.021, 8.82, 13.259], ["Mo", 7.682, 2.213, 13.239], ["Mo", 9.179, 4.444, 13.288], ["Mo", 10.646, 6.618, 13.261], ["Mo", 9.28, 0.004, 13.23], ["Mo", 1.495, 2.24, 13.318], ["Mo", 2.967, 4.429, 13.271], ["Mo", 4.457, 6.627, 13.21], ["Mo", 4.641, -0.002, 11.007], ["Mo", 6.13, 2.2, 11.001], ["Mo", 7.619, 4.419, 11.005], ["Mo", 9.101, 6.63, 11.012], ["Mo", 7.743, -0.002, 11.007], ["Mo", 9.23, 2.216, 11.006], ["Mo", 1.425, 4.415, 11.017], ["Mo", 2.909, 6.629, 11.001], ["Mo", 1.548, 0.013, 11.008], ["Mo", 3.032, 2.21, 11.016], ["Mo", 4.516, 4.412, 10.999], ["Mo", 6.0, 6.629, 10.996], ["Hf", 4.417, 6.602, 17.816], ["Hf", 6.406, 3.702, 17.843], ["Hf", 8.849, 0.635, 17.873], ["Si", 7.334, 6.382, 17.573], ["Si", 9.272, 3.456, 17.704], ["Si", 2.38, 0.546, 17.718], ["Si", 6.021, 0.901, 17.518], ["Si", 10.789, 6.681, 17.486], ["Si", 3.513, 3.802, 17.579], ["Hf", 8.993, 7.658, 19.442], ["Hf", 1.78, 4.714, 19.517], ["Hf", 4.034, 1.799, 19.506], ["Si", 6.201, 7.893, 19.494], ["Si", 8.271, 4.922, 19.503], ["Si", 1.215, 1.992, 19.523], ["Si", 4.682, 4.613, 19.557], ["Si", 6.998, 1.694, 19.532], ["Si", 2.603, 7.487, 19.536], ["Hf", 4.411, 6.604, 21.366], ["Hf", 6.543, 3.653, 21.361], ["Hf", 8.721, 0.695, 21.358], ["Si", 7.232, 6.404, 21.327], ["Si", 9.357, 3.447, 21.343], ["Si", 2.264, 0.508, 21.321], ["Si", 5.735, 0.767, 21.318], ["Si", 10.659, 6.649, 21.341], ["Si", 3.509, 3.706, 21.356], ["Hf", 8.973, 7.668, 23.148], ["Hf", 1.821, 4.72, 23.158], ["Hf", 3.991, 1.769, 23.143], ["Si", 6.168, 7.877, 23.157], ["Si", 8.306, 4.926, 23.153], ["Si", 1.174, 1.978, 23.161], ["Si", 4.807, 4.636, 23.162], ["Si", 6.973, 1.688, 23.161], ["Si", 2.657, 7.574, 23.16]]}, "run_times": ["r²SCAN relaxation of a bulk crystal, in our DFT code (1 atoms): 4 s on 8 vCPUs (AMD EPYC).", "r²SCAN relaxation of a bulk crystal, in our DFT code (6 atoms): 14 s on 16 vCPUs (AMD EPYC).", "r²SCAN relaxation of the bulk crystals on their common plane lattice, in our DFT code (6 atoms): 94 s on 16 vCPUs (Intel Xeon).", "search for the stack's forms with the learned potentials PET-MAD-XS and PET-MAD, 2 runs (123 atoms): 467 to 487 s each on 16 vCPUs (AMD EPYC).", "r²SCAN relaxation of the stack, in our DFT code, 5 runs (123 to 126 atoms): 617 to 2,632 s each on 16 vCPUs (Intel Xeon).", "r²SCAN single point of a strained bulk crystal, in our DFT code (6 atoms): 156 s on 16 vCPUs (Intel Xeon).", "r²SCAN single point, in our DFT code, 2 runs (123 atoms): 64 to 67 s each on one H100.", "r²SCAN relaxation of one of the parted halves, in our DFT code, 2 runs (60 to 63 atoms): 77 to 151 s each on 16 vCPUs (AMD EPYC, Intel Xeon).", "r²SCAN single point, in our DFT code, 2 runs (60 to 63 atoms): 649 to 1,753 s each on 16 vCPUs (Intel Xeon).", "PBEsol relaxation of a bulk crystal, in our DFT code (1 atoms): 6 s on 8 vCPUs (AMD EPYC).", "PBEsol relaxation of a bulk crystal, in our DFT code (6 atoms): 24 s on 16 vCPUs (Intel Xeon).", "PBEsol single point, in our DFT code, 2 runs (60 to 63 atoms): 296 to 535 s each on 16 vCPUs (Intel Xeon).", "RPBE relaxation of a bulk crystal, in our DFT code (1 atoms): 6 s on 8 vCPUs (AMD EPYC).", "RPBE relaxation of a bulk crystal, in our DFT code (6 atoms): 60 s on 16 vCPUs (Intel Xeon).", "RPBE single point, in our DFT code, 2 runs (60 to 63 atoms): 264 to 773 s each on 16 vCPUs (AMD EPYC, Intel Xeon 6975P-C).", "PBEsol single point, in our DFT code (123 atoms): 34 s on one H100.", "RPBE single point, in our DFT code (123 atoms): 37 s on one H100.", "r²SCAN transmission in our DFT code, 2 runs (228 atoms): 124 to 125 s each on one H100.", "PBEsol transmission in our DFT code (228 atoms): 96 s on one H100.", "LAK transmission in our DFT code (228 atoms): 169 s on one H100.", "PBEsol+SOC transmission in our DFT code (228 atoms): 521 s on one H100."]}